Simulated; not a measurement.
{"formula": "Ca2AuAs", "space_group": "Fm-3m", "property": "dielectric response", "method": {"name": "r²SCAN perturbation theory, at 0 K", "program": "dft", "known_error": "In our tests against measurements, in r²SCAN, electronic permittivities over 5, in transition metals' compounds, were typically 16% too high (12 crystals), and static ones over 40 were from 6 to 130% too high, the largest worst (8, mostly measured at room temperature)."}, "notes": ["In our tests on crystals that have gaps under 1.5 eV and no Pb or Bi, the electronic permittivity was up to 40% off.", "The indices and the reflectance, at normal incidence, hold well below the gap and above the vibrations, and the polarisability is by Clausius and Mossotti's relation.", "The listed frequencies are harmonic, at Γ and transverse, with each degenerate set given once. Stability away from Γ wasn't calculated.", "The remaining notes are on the crystal's structure and ground state.", "The ground state's two gaps alone don't show whether spin–orbit coupling has inverted the bands.", "With spin–orbit coupling a gap in r²SCAN is usually too narrow, unless the bands are inverted, so it needn't be nearer the real one than the gap without."], "caution": "Some of these results are doubtful; see the notes after them.", "values": {"static_permittivity": 49.6, "electronic_permittivity": 27.4, "ionic_permittivity": 22.2, "refractive_index": 5.23, "principal_refractive_indices": [5.231, 5.231, 5.231], "birefringence": 0.0, "reflectance_below_the_gap": 0.461, "electronic_polarisability_Å3_per_formula_unit": 20.2, "static_permittivity_tensor": [[49.6, 0, 0], [0, 49.6, 0], [0, 0, 49.6]], "electronic_permittivity_tensor": [[27.4, 0, 0], [0, 27.4, 0], [0, 0, 27.4]], "born_charges_e": [{"site": "Ca", "mean": 2.88}, {"site": "Au", "mean": -0.34}, {"site": "As", "mean": -5.42}], "infrared_active_frequencies_cm-1": [68, 146], "permittivity_that_each_adds": [3.21, 19.0], "other_optical_frequencies_cm-1": [192], "highest_polar_longitudinal_frequency_cm-1": 191}, "structure": {"cell": {"a": 7.224}, "sites": [["Ca", "8c", 0.25, 0.25, 0.25], ["Au", "4a", 0, 0, 0], ["As", "4b", 0.5, 0.5, 0.5]], "relaxed_in": "r²SCAN", "starting_structure": "a calculated one from the Open Quantum Materials Database"}, "ground_state": {"method": "r²SCAN", "program": "dft", "energy_above_hull_meV_per_atom": 57, "magnetic_order": "none"}, "notes_on_the_results": {"notes": ["The k-mesh may be coarse for the vibrations. It wasn't refined further, since a small error in their forces would change the static permittivity by under 4%.", "The least direct gap is only 0.54 eV in r²SCAN, whose gaps are usually too narrow, so the electronic permittivity and the figures that grow with it may be too large. In our tests r²SCAN's ε∞ was 7% above measurement in GaAs, but 29% in Cu₂O, whose band edge has d states.", "Of the 22.2 that the ions add to the mean permittivity, 19.0 comes from the vibration at 146 cm⁻¹ (kinetic energy 64% Ca and 34% As) and 3.21 from that at 68 cm⁻¹ (45% As, 42% Au and 13% Ca). The polar vibrations' mean frequency, weighted by what each adds and taken over inverse squares, is 119 cm⁻¹.", "The lowest optical vibration's kinetic energy is 45% As, 42% Au and 13% Ca, and the highest one's 100% Ca.", "Spin–orbit coupling more than halves the gap in r²SCAN, so these values, which leave it out, may be far off.", "The structure's symmetry forbids piezoelectricity.", "The remaining notes are on the crystal's structure and ground state.", "In r²SCAN, a gap as narrow as this crystal's is often half the real one, or less."]}, "run_times": {"this_property": ["r²SCAN DFPT Γ-point phonons, permittivity and Born charges with their ground state (4 atoms, 432 k-points, 2,000-point k-mesh for the density and further k-points of its own for the field's response): 2.7 min on 4 vCPUs (Intel Xeon)."]}}